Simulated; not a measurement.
{"formula": "La12MgCo6", "space_group": "Im-3", "property": "magnetocrystalline anisotropy and orbital moments", "method": {"name": "r²SCAN with spin–orbit coupling, in the projected form, by second variation, summed by tetrahedra", "program": "dft", "known_error": "On 20 ferromagnetic metals in our tests, given their measured structures and orders, it had the measured easy direction for 16 and the anisotropy constant within a factor of two for 10, but another order can reverse its sign. r²SCAN has no unique form for spins that can tilt. On 60 random magnets with small cells, in the DFT code but with smearing, older PAW data and coarser k-meshes, the spin–orbit part in its multicollinear form, which we trust less, differed from the projected form's by a median of 21%, and had the other sign for 6. In the projected form, second variation came within 10% of self-consistent runs for 56 of the 58 of those that had both."}, "notes": ["In the calculated order, spins are parallel out to 2.26 Å, and opposed in 2/3 of the Co–Co pairs at 4.15 Å. The real crystal's pattern can be another.", "The anisotropy is for 0 K, and includes the dipolar energy. We haven't tested the orbital moments against measurements.", "The remaining notes are on the crystal's structure and ground state.", "r²SCAN puts the magnetic metals Cr, Fe and Co too low in energy beside many of their compounds, so one that has been made can seem unstable, most of all where that element is among its competing phases.", "r²SCAN can give a metal moments that are too large, or that the real one lacks, and can choose the wrong order."], "caution": "The crystal's structure or ground state is in some doubt; see the notes after the results.", "structure": {"cell": {"a": 10.241}, "sites": [["La", "24g", 0, 0.1939, 0.3125], ["Mg", "2a", 0, 0, 0], ["Co", "12e", 0.1101, 0, 0.5]], "relaxed_in": "r²SCAN", "starting_structure": "a calculated one from the Alexandria database"}, "values": {"anisotropy_constant_MJ_per_m3": 0.2, "anisotropy_energy_meV_per_magnetic_atom": 0.11, "easy_axis": "b", "hard_axis": "a", "direction_is_clear_of_the_k_point_error": true, "orbital_moments_μB": {"spins along b": {"La": -0.012, "Co": 0.043}, "spins along c": {"La": -0.005, "Co": 0.043}}}, "ground_state": {"method": "r²SCAN", "program": "dft", "energy_above_hull_meV_per_atom": 52, "magnetic_order": "ferrimagnetic"}, "notes_on_the_results": {"notes": ["Spin–orbit coupling is added to the collinear state by second variation. In r²SCAN the spin moments within atomic spheres are La 0.00 and −0.07; Co 0.91 and −1.00 μB.", "The easiest direction is b. Spins along c cost 0.110 meV per magnetic atom more, and along a, the hardest, 0.129. The barrier between the first two is K = 0.197 MJ/m³, to within about 0.021 from the k-points and how they are summed. The order has less symmetry than the crystal, and these directions are for one of its domains.", "In meV per magnetic atom, the energy along c less that along b is made of +0.092 from spin–orbit coupling in second variation with smearing, +0.019 from removing the smearing and +0.000 from the dipolar fields between the atoms (without a sample's shape). Half the change in each element's spin–orbit energy is La +0.032, Mg +0.000, Co +0.058. That splits what two elements cause together equally between them, and would add up to the first part if second order were exact.", "Orbital moments are means over a site's atoms, projected on orthogonalised (Löwdin) atomic orbitals, in second variation, and positive where parallel to the atom's spin.", "The dipolar part is summed over the spin density of the run without spin–orbit coupling. It leaves out each atom's field on itself, taking an atom to be all the points that lie nearest to it.", "In its projected form, r²SCAN sees the spin density only along the direction that is being tested, so a tilt of the spins away from that direction has no exchange field.", "The finest k-mesh has 768 points. The directions' energies are summed on it by tetrahedra, which have no smearing but converge more slowly with the k-mesh. The density, the spin and orbital moments and the elements' shares have a Gaussian smearing of 0.1 eV. The PAW data and the cutoff, of 561 eV, are the defaults of the DFT code.", "The remaining notes are on the crystal's structure and ground state.", "A non-collinear magnetic order, of which none was calculated, is likely to be lower.", "In its magnetic order, a distortion strains the crystal by up to 0.2% and shifts atoms by up to 0.01 Å, which is averaged out in the structure that is given."]}, "run_times": {"this_property": ["r²SCAN single point (19 atoms, 96 k-points, spin-polarised): 3.9 min on 8 vCPUs (Intel Xeon).", "NumPy and SciPy, dipolar sum over the spin density: 26 s on 8 vCPUs (Intel Xeon).", "r²SCAN single point with force-theorem magnetic anisotropy, continued from the converged state, 2 runs (19 atoms, 96 k-points, spin-polarised): 3.2 min and 12 min (768-point k-mesh for the non-self-consistent bands) on 8 vCPUs (Intel Xeon).", "Together these used 2.6 vCPU-hours."]}}